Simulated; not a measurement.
{"formula": "PtNb8S20", "space_group": "C2/m", "property": "surface energy and work function", "of": {"face": "(2 0 1)", "termination": "half a plane of S, with 2 S at 0.55 Å and S at 1.28 Å beneath it as cut"}, "method": {"name": "r²SCAN+rVV10 on a slab", "program": "dft", "known_error": "In our r²SCAN tests on four faces of Fe and Ni, work functions were 0.25 to 1.0 eV too low, and Fe's mean surface energy matched measurement; other magnets' are untested."}, "notes": ["The slab was started in the crystal's magnetic order, and no other was tried at the face.", "The surface stress is rough: in our test on one face of a metal, it went from 0.8 to 1.9 N/m with the mesh and the thickness.", "Layers, chains or molecules can stay where the learned potential left them, with forces under the limit, so the outer atoms' moves are unsure.", "The cut leaves half of one plane on each side, and a face that ends in a whole plane can have very different values.", "The cut breaks no bond between nearest neighbours.", "The slab is bare and stoichiometric. A learned potential (PET-OMat) chose its cut and starting positions, from which r²SCAN+rVV10 relaxed it, with its middle held. A reconstruction may have been missed, and no other thickness was tried.", "The values leave out spin–orbit coupling."], "caution": "The crystal's structure or ground state is in some doubt; see the notes after the results.", "structure": {"cell": {"a": 19.456, "b": 3.333, "c": 18.596, "beta": 107.38}, "sites": [["Pt", "2a", 0, 0, 0], ["Nb", "4i", 0.1726, 0, 0.8101], ["Nb", "4i", 0.2267, 0, 0.2789], ["Nb", "4i", 0.3468, 0, 0.558], ["Nb", "4i", 0.4207, 0, 0.0937], ["S", "4i", 0.0189, 0, 0.1306], ["S", "4i", 0.0528, 0, 0.3939], ["S", "4i", 0.0959, 0, 0.5092], ["S", "4i", 0.1212, 0, 0.0081], ["S", "4i", 0.1734, 0, 0.6772], ["S", "4i", 0.245, 0, 0.4281], ["S", "4i", 0.3028, 0, 0.825], ["S", "4i", 0.2929, 0, 0.0874], ["S", "4i", 0.3614, 0, 0.6988], ["S", "4i", 0.427, 0, 0.2294]], "relaxed_in": "r²SCAN+rVV10", "starting_structure": "a guess, made by putting other elements into another crystal's structure, and relaxing or resizing it with learned potentials", "slab": {"atoms": 58, "thickness_A": 14.7, "surface_cell": {"a": 3.33, "b": 23.48, "gamma": 85.9}}}, "values": {"surface_energy_J_per_m2": 0.19, "cleavage_energy_meV_per_A2": 23.2, "work_function_eV": 5.58, "tensile_surface_stress_averaged_over_directions_N_per_m": 0.0, "outer_atoms_move_out_from_slab_middle_A": {"S": -0.03}}, "ground_state": {"method": "r²SCAN+rVV10", "program": "dft", "energy_above_hull_meV_per_atom": 0, "magnetic_order": "antiferromagnetic", "kind_of_order_is_decided_in_this_method": false}, "notes_on_the_results": {"notes": ["The remaining notes are on the crystal's structure and ground state.", "The magnetic order is undecided, since the lowest states are too close to rank with confidence. DFT often gives a metal weak moments that the real one lacks, so this one's may not be real."]}, "run_times": {"this_property": ["The learned potential PET-OMat, first guess at the structure, which DFT may not use (58 atoms): 20 s on 4 vCPUs (AMD EPYC).", "The learned potential PET-OMat, screening and relaxations of candidate slabs, 4 runs: from 14 s (at most 96 atoms) to 6.6 min (at most 167 atoms, 3 faces) on 16 vCPUs, summing to 14 min.", "r²SCAN+rVV10 relaxation in a fixed cell, 2 runs (spin-polarised, cell with vacuum): 5.3 min (58 atoms, 22 k-points, 4 steps) and 6.8 min (116 atoms, 11 k-points, 5 steps) on 16 vCPUs (Intel Xeon).", "r²SCAN+rVV10 single point, 4 runs (spin-polarised): from 3.4 min (116 atoms, 17 k-points, cell with vacuum) to 10 min (58 atoms, 204 k-points) on 16 vCPUs (Intel Xeon), summing to 28 min.", "Together these used 14 vCPU-hours.", "These runs were for 2 cuts of its faces together."]}}